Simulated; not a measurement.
{"formula": "C22H18CuN10O14S4", "space_group": "P-1", "property": "surface energy and band edges", "of": {"face": "(1 -1 0)", "termination": "O, with half a plane of O2N2H2 at 0.66 Å, H at 0.99 Å, C2O at 1.24 Å and N at 1.61 Å beneath it as cut"}, "method": {"name": "r²SCAN+rVV10 on a slab, with HSE06 for the band edges that are marked so", "program": "dft", "known_error": "Magnets with a gap are untested, and on ten faces of other crystals ionisation energies were on average 0.8 eV too low in r²SCAN and 0.4 eV off in HSE06, and up to 1.7 and 1.1 too low."}, "notes": ["The slab was started in the crystal's magnetic order, and no other was tried at the face.", "Layers, chains or molecules can stay where the learned potential left them, with forces under the limit, so the outer atoms' moves are unsure.", "The moments are sizes, for each element's outermost atoms, however deep those lie. Each is within a sphere whose radius is about 0.4 of its atom's shortest bond, so a change in that bond at the face changes the value by that alone.", "The cut isn't flat, but goes round some atoms.", "The cut breaks no bond between nearest neighbours.", "The slab's atoms weren't shaken in DFT, so any distortion that orders the orbitals at the face may have been missed. In our tests with a U on six faces whose ions have a choice of orbitals, shaking lowered two surface energies, by 12 and 23%.", "The slab is bare and stoichiometric. A learned potential (PET-OMat) chose its cut and starting positions, from which r²SCAN+rVV10 relaxed it, with its middle held. A reconstruction may have been missed.", "The remaining notes are on the crystal's structure and ground state.", "Without a U, the gap in r²SCAN+rVV10 of a compound with moments on an open d shell can be several times too narrow.", "r²SCAN+rVV10 can choose the wrong magnetic order, or give one to a crystal that really has none."], "caution": "The crystal's structure or ground state is in some doubt; see the notes after the results.", "structure": {"cell": {"a": 8.105, "b": 9.682, "c": 10.518, "alpha": 110.34, "beta": 100.06, "gamma": 99.56}, "sites": [["Cu", "1a", 0, 0, 0], ["C", "2i", 0.0411, 0.4545, 0.7845], ["C", "2i", 0.0738, 0.2835, 0.9566], ["C", "2i", 0.0779, 0.7496, 0.1544], ["C", "2i", 0.0908, 0.669, 0.2397], ["C", "2i", 0.1093, 0.1784, 0.4189], ["C", "2i", 0.1567, 0.9614, 0.7574], ["C", "2i", 0.1883, 0.4994, 0.8935], ["C", "2i", 0.2042, 0.4142, 0.9734], ["C", "2i", 0.3348, 0.0383, 0.8443], ["C", "2i", 0.4602, 0.2959, 0.501], ["C", "2i", 0.4832, 0.4205, 0.4443], ["O", "2i", 0.0966, 0.2131, 0.0366], ["O", "2i", 0.1076, 0.5013, 0.398], ["O", "2i", 0.1462, 0.6473, 0.7197], ["O", "2i", 0.2466, 0.9091, 0.0821], ["O", "2i", 0.3397, 0.9118, 0.2894], ["O", "2i", 0.4291, 0.602, 0.1404], ["O", "2i", 0.4244, 0.3687, 0.1131], ["N", "2i", 0.0219, 0.9339, 0.8057], ["N", "2i", 0.0255, 0.5396, 0.6957], ["N", "2i", 0.1291, 0.1462, 0.2922], ["N", "2i", 0.231, 0.8651, 0.1776], ["N", "2i", 0.363, 0.4637, 0.0835], ["H", "2i", 0.2063, 0.7009, 0.3225], ["H", "2i", 0.2901, 0.5971, 0.9119], ["H", "2i", 0.3346, 0.0873, 0.9544], ["H", "2i", 0.3929, 0.1277, 0.8134], ["H", "2i", 0.4155, 0.957, 0.8303], ["H", "2i", 0.3704, 0.3981, 0.3596], ["H", "2i", 0.4065, 0.5894, 0.6027], ["H", "2i", 0.4531, 0.1848, 0.4225], ["H", "2i", 0.4346, 0.679, 0.4077], ["S", "2i", 0.1018, 0.8905, 0.5772], ["S", "2i", 0.2712, 0.2731, 0.5715]], "relaxed_in": "r²SCAN+rVV10", "starting_structure": "a measured one from the Crystallography Open Database", "slab": {"atoms": 207, "thickness_A": 20.0, "surface_cell": {"a": 10.52, "b": 11.55, "gamma": 65.5}}}, "values": {"surface_energy_J_per_m2": 0.13, "ionisation_energy_eV": 6.19, "electron_affinity_eV": 4.68, "ionisation_energy_hse06_eV": 6.63, "electron_affinity_hse06_eV": 4.06, "gap_at_face_eV": 1.51, "tensile_surface_stress_averaged_over_directions_N_per_m": 0.1, "outer_atoms_move_out_from_slab_middle_A": {"O": -0.06}, "moment_within_spheres_of_topmost_atoms_μB": {"Cu": 0.66}, "their_moment_within_spheres_in_the_crystal_μB": {"Cu": 0.66}}, "ground_state": {"method": "r²SCAN+rVV10", "program": "dft", "energy_above_hull_meV_per_atom": 519, "magnetic_order": "ferromagnetic", "kind_of_order_is_decided_in_this_method": false}, "notes_on_the_results": {"notes": ["The remaining notes are on the crystal's structure and ground state.", "Its volume ends 7% smaller than in the measured structure from which it began. The calculation leaves out thermal and zero-point expansion.", "The magnetic order is undecided, since the lowest states are too close to rank with confidence. The spins lie 8.1 Å or more apart and hardly couple, so they would be paramagnetic at all but the lowest temperatures."]}, "run_times": {"this_property": ["The learned potential PET-OMat, first guess at the structure, which DFT may not use (69 atoms): 67 s on 4 vCPUs (AMD EPYC).", "The learned potential PET-OMat, screening and relaxations of candidate slabs, 6 runs: from 8 s (at most 96 atoms) to 13 min (at most 200 atoms, 7 faces) on 16 vCPUs, summing to 32 min.", "r²SCAN+rVV10 relaxation in a fixed cell, 6 runs (spin-polarised, cell with vacuum): from 2.1 min (207 atoms, 4 k-points, 7 steps) to 17 min (207 atoms, 9 k-points, 17 steps) on 16 vCPUs, summing to 32 min.", "r²SCAN+rVV10 single point, 14 runs (spin-polarised): from 21 s (69 atoms, 16 k-points) to 11 min (207 atoms, 12 k-points, cell with vacuum) on 16 vCPUs, summing to 26 min.", "r²SCAN+rVV10 single point with band energies, 4 runs (spin-polarised): from 16 s (69 atoms, 12 k-points, bands at 1 k-point) to 5.9 min (207 atoms, 12 k-points, bands at 17 k-points, cell with vacuum) on 16 vCPUs, summing to 15 min.", "HSE06 single point with band energies (69 atoms, 12 k-points, bands at 2 k-points, spin-polarised): 1.7 min on 32 vCPUs (Intel Xeon).", "HSE06 single point, 3 runs (138 atoms, 4 k-points, spin-polarised, cell with vacuum): 4.3 to 5.3 min each on 16 vCPUs (AMD EPYC), summing to 14 min.", "Together these used 33 vCPU-hours.", "These runs were for 3 cuts of its faces together."]}}